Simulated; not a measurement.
{"formula": "BaCuSF", "space_group": "P4/nmm", "property": "point defect", "of": {"defect": "Ba on Cu's site"}, "method": {"name": "r²SCAN supercell at one k-point, searched from several starting structures in PBEsol, corrected for its size, and set against HSE06's band edges", "program": "VASP 6.6.1, with our DFT code for the band edges and the permittivity, and pydefect 0.10.1 for the correction", "known_error": "This sort of defect wasn't checked systematically, but donors' levels deeper than 0.1 eV were 0.4 eV from measured ones on average, and anion vacancies' 0.6 eV; formation energies were 0.5 eV off for Schottky and Frenkel pairs, nearly all in halides, and a like calculation of neutral oxygen vacancies was 0.8 eV off."}, "notes": ["Charges from +1 to −3 were calculated, in a supercell of 64 atoms whose images lie 11.6 Å apart. There, at one mean-value k-point, away from Γ, VASP relaxed 20 defect structures with PBEsol, and then, with r²SCAN, the best at each charge that the defect held. A relaxation stops, often at its first step in the second functional, once it is predicted to gain under 4 meV more in the first or 8 meV in the second, and that gain is counted. One that runs out of steps may have up to 50 meV left. The size correction (after Kumagai and Oba) uses a static permittivity of 12.2 to 14.0 by axis.", "F₂ is taken as no richer than at 1000 K and 1 bar, and all else is at 0 K.", "The remaining notes are on the crystal's structure and ground state.", "r²SCAN puts Cu's and Ag's filled d levels too high, so such a compound's gap is typically 0.6 to 1.1 eV too narrow, and can close."], "caution": "Some of these results are doubtful; see the notes after them.", "structure": {"origin_choice": 2, "cell": {"a": 4.092, "c": 9.071}, "sites": [["Ba", "2c", 0.25, 0.25, 0.3209], ["Cu", "2a", 0.75, 0.25, 0], ["S", "2c", 0.25, 0.25, 0.8568], ["F", "2b", 0.75, 0.25, 0.5]], "relaxed_in": "r²SCAN", "starting_structure": "a calculated one from the Materials Project"}, "values": {"host_band_gap_eV": 2.76, "stable_charges": null, "transition_levels": [{"charges": "+1/0", "above_valence_band_eV": null, "below_conduction_band_eV": null}, {"charges": "0/-1", "above_valence_band_eV": null, "below_conduction_band_eV": null}], "formation_energy_with_fermi_level_at_valence_band_top_eV": {"+1": 3.25, "0": null, "-1": 7.92, "-2": 10.72, "-3": 13.5}, "formation_energy_with_fermi_level_in_mid_gap_eV": null, "growth_for_these_energies": {"favours_the_defect": "most", "chemical_potentials_from_elements_at_0_K_eV": {"Ba": -4.0, "Cu": 0.0}, "in_equilibrium_with": ["elemental Cu", "solid BaF₂ from the Materials Project", "solid BaS from the Materials Project"]}, "opposite_growth": {"chemical_potentials_from_elements_at_0_K_eV": {"Ba": -4.37, "Cu": 0.0}, "in_equilibrium_with": ["elemental Cu", "solid BaF₂ from the Materials Project", "solid BaCu₃S₃ from Alexandria"], "adds_to_formation_energy_eV": 0.37}, "unpaired_electrons": {"+1": 0, "0": 1, "-1": 0}}, "ground_state": {"method": "r²SCAN", "program": "our DFT code", "energy_above_hull_meV_per_atom": 0, "magnetic_order": "none"}, "notes_on_the_results": {"notes": ["Aligned by the mean electrostatic potential, HSE06's valence-band top lies 0.70 eV below r²SCAN's, and its conduction-band bottom 0.18 eV above r²SCAN's, whose gap is 1.87 eV with the supercell's settings. Unless it is said below, a deep level stays put while those edges move, so its depth changes by that edge's shift.", "The charges' crossing (+1/−1) lies 2.33 eV above the valence-band top.", "At a charge of +1, it has 4 S at 2.78 to 2.86 Å and 4 Cu at 3.24 to 3.27 Å, where Cu had 4 S at 2.42 Å and 4 Cu at 2.89 Å, and lies 0.3 Å off the site, and 2 Cu atoms have moved 0.7 to 0.8 Å away from the defect's site. At a charge of −1, it has 4 S at 2.85 to 2.91 Å and 5 Cu at 3.10 to 3.40 Å, where Cu had 4 S at 2.42 Å and 4 Cu at 2.89 Å, and lies 0.3 Å off the site, and one S atom has moved 0.9 Å away from the defect's site. At a charge of 0 the defect has the localised electron. 27% of its orbital is on one Cu, with 13% on one Ba, 10% on another Cu and 15% in all on two S nearby. The first Cu's 3 bonds to S, of 2.25 to 2.42 Å, change by between −0.01 and +0.81 Å. The Cu moves 0.53 Å relative to those neighbours.", "At a charge of −3 it or the atoms near it can rearrange, but the best such structure that was found misses being stable by 0.05 eV where it comes nearest: it has 4 S at 2.93 Å, 6 Cu at 2.93 to 3.36 Å and 1 Ba at 3.50 Å, where Cu had 4 S at 2.42 Å, 4 Cu at 2.89 Å and 1 Ba at 3.56 Å, and lies 0.3 Å off the site, and 2 S atoms have moved 0.8 to 1.1 Å off their sites.", "The following capture's numbers are only for information, and aren't settled, since the energy of one of its two charges isn't. At a charge of 0 the defect can capture a hole from the valence-band top, which frees 2.13 eV. The atoms then move, by 7.7 amu^½ Å in mass-weighted distance, and give 0.59 eV to phonons, so the emission peaks at 1.55 eV. Of that relaxation, 0.20 eV is the correction for the cell's size, mostly for the ions' polarisation beyond it. The motion and its forces are only those within the cell. By the forces that set off that motion, the phonons' mean energy is 26 meV, and so the Huang–Rhys factor is 22. That makes the band 0.29 eV wide at half its height in the cold, and 0.43 eV at 300 K. The two states' parabolas cross 1.0 eV up, which is the classical barrier to capture without light. Any error in HSE06's gap passes into these energies.", "At a charge of 0 the electron is loosely trapped. In our tests such ones came out up to 1.1 eV deeper than in HSE06, so that charge's energy and levels aren't settled. That charge may be the lowest in mid-gap, so the energy there isn't settled.", "These numbers aren't settled, and are only for information. The charges that came out stable are +1, 0 and −1. With the Fermi level at the valence-band top, the formation energy came out at 5.39 eV at a charge of 0. A localised carrier's energy is from an orbital of the distorted cell without it, and moves with its band edge from r²SCAN to HSE06. Counted from the valence-band top, the runs put the level (+1/0) at 2.13 eV and the level (0/−1) at 2.53 eV. In mid-gap the formation energy came out at 4.64 eV.", "Only the nearest neighbours are listed, so longer bonds may be left out. HSE06 often makes so wide a gap too narrow, by a few tenths of an eV or, in the widest, by over 2 eV, so levels may lie further from one edge or both than is given, and one just inside the true gap may be missed. The edges' error also passes into the formation energies of charged states, and of those with a shallow or localised carrier."]}, "run_times": {"this_property": ["Our DFT code, r²SCAN single point (8 atoms, 64 k-points): 16 s on 4 vCPUs (AMD EPYC 7R43).", "Our DFT code, HSE06 single point (8 atoms, 64 k-points): 10 s on 16 vCPUs (AMD EPYC).", "Our DFT code, r²SCAN single point with band energies (8 atoms, 128 k-points, bands at 4 k-points): 4 s on 4 vCPUs (AMD EPYC 9R45).", "Our DFT code, r²SCAN DFPT Γ-point phonons, permittivity and Born charges with their ground state (8 atoms, 100 k-points, further k-points of its own for the field's response): 63 s on 4 vCPUs (Intel Xeon 6975P-C).", "pydefect, finite-size charge corrections, 25 runs: 2 to 4 s each on 4 vCPUs (AMD EPYC), summing to 65 s.", "Its runs, timed or not, include those on the perfect crystal, and any on an element, but not those behind its hull of competing phases."]}}